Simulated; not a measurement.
{"formula": "Li2GeF6", "space_group": "P4_2/mnm", "property": "spin–orbit splittings at the band edges", "method": {"name": "r²SCAN with spin–orbit coupling", "program": "dft", "known_error": "In our tests on 11 semiconductors with no atom heavier than tellurium, r²SCAN's split-off energies were typically 5% under the measured ones (in Carrier and Wei, arXiv:cond-mat/0403409), while its gaps are usually too narrow, and its spin splittings have had only one test against measurement (Sakano et al., arXiv:1205.3005)."}, "notes": ["The bands, and so the gap, were made self-consistent with spin–orbit coupling, with no atom moved.", "The crystal has an inversion, which with time reversal keeps every level twofold, so no band's spins are split.", "The remaining notes are on the crystal's structure and ground state.", "The gap of a halide in r²SCAN is typically 25 to 35% too narrow, by our tests."], "structure": {"cell": {"a": 4.558, "c": 8.756}, "sites": [["Li", "4e", 0, 0, 0.3384], ["Ge", "2a", 0, 0, 0], ["F", "4f", 0.2805, 0.2805, 0], ["F", "8j", 0.3096, 0.3096, 0.3493]], "relaxed_in": "r²SCAN", "starting_structure": "a calculated one from the Materials Project"}, "values": {"r²SCAN_gap_without_the_coupling_eV": 7.25, "r²SCAN_gap_with_the_coupling_eV": 7.25, "valence_top_at": "Γ", "conduction_bottom_at": "Γ", "valence_spin_splitting_meV": 0, "valence_spin_splitting_coefficient_α_eV_Å": 0, "conduction_spin_splitting_meV": 0, "conduction_spin_splitting_coefficient_α_eV_Å": 0}, "ground_state": {"method": "r²SCAN", "program": "dft", "energy_above_hull_meV_per_atom": 0, "magnetic_order": "none"}, "notes_on_the_results": {"notes": ["Without the coupling, neither edge is a threefold level that lies clear of the other bands, so no split-off energy is given."]}, "run_times": {"this_property": ["r²SCAN+SOC single point with band energies (18 atoms, 75 k-points, with a search for the band edges over many further k-points): 5 s on 16 vCPUs (AMD EPYC)."]}}